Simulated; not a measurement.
{"formula": "TbScO3", "space_group": "Pnma", "property": "relaxed structure and ground state", "method": {"name": "RPBE", "program": "our DFT code", "in_general": "The crystal is relaxed with density functional theory in our DFT code, a plane-wave PAW code, using RPBE, a GGA functional, with spin. DFT starts from a learned potential's guess (PET-MAD or PET-OMat) where that lies near the starting structure, and from the starting structure too where the guess goes far. A few collinear magnetic orders are tried wherever a moment survives, and the relaxation keeps the starting symmetry unless such an order lowers it. All this is at 0 K, for perfectly ordered crystals, without zero-point energy, spin–orbit coupling, a Hubbard U or long-range dispersion forces.", "caveats": ["Holding 4f in the core can leave false steps in formation energy against La and Lu, which keep it in the valence. We haven't measured them in RPBE. A frozen 4f shell overstates the lanthanides' contraction. In our r²SCAN tests against measured cells, insulators' volumes were typically 2% too large with Pr or Nd and 1 to 2% too small with Dy to Tm, against 0.5% too large with Y, La or Lu.", "Tb's filled 4f level can really lie above the anions' bands, and narrow the gap greatly. Tb₂O₃'s measured optical gap is 3.8 eV (quoted by Gillen et al., arXiv:1208.0503), while in our test HSE06 gave 5.1 with that shell frozen.", "Our PAW files hold the 4f electrons of Tb in the core, as those of a trivalent ion, so its 4f moments and levels are left out unless a method treats that shell by name."]}, "notes": ["Tb is calculated as trivalent, with its 4f electrons held in the core, so their moment and levels are left out. Its PAW file is pslibrary's, regenerated by Quantum ESPRESSO 7.5's atomic code with an added f projector that was set by agreement with VASP.", "Holding 4f in the core can leave false steps in formation energy against La and Lu, which keep it in the valence. We haven't measured them in RPBE. A frozen 4f shell overstates the lanthanides' contraction. In our r²SCAN tests against measured cells, insulators' volumes were typically 2% too large with Pr or Nd and 1 to 2% too small with Dy to Tm, against 0.5% too large with Y, La or Lu. Tb's filled 4f level can really lie above the anions' bands, and narrow the gap greatly. Tb₂O₃'s measured optical gap is 3.8 eV (quoted by Gillen et al., arXiv:1208.0503), while in our test HSE06 gave 5.1 with that shell frozen."], "structure": {"cell": {"a": 5.792, "b": 8.092, "c": 5.514}, "sites": [["Tb", "4c", 0.0599, 0.25, 0.4794], ["Sc", "4a", 0, 0, 0], ["O", "4c", 0.4445, 0.25, 0.6284], ["O", "8d", 0.1957, 0.5678, 0.6939]], "relaxed_in": "RPBE", "starting_structure": "a measured one from the Crystallography Open Database", "before_relaxation": {"space_group": "Pnma", "cell": {"a": 5.729, "b": 7.917, "c": 5.465}, "sites": [["Tb", "4c", 0.0595, 0.25, 0.4836], ["Sc", "4a", 0, 0, 0], ["O", "4c", 0.4449, 0.25, 0.6202], ["O", "8d", 0.2007, 0.5564, 0.6918]]}}, "values": {"volume_Å3_per_atom": 12.92, "density_g_per_cm3": 6.47, "formation_energy_eV_per_atom": -3.335, "band_gap_eV": 4.49, "least_direct_gap_eV": 4.49, "magnetic_order_without_4f_moments": "none"}, "measured": ["Measured at an unlisted temperature: a = 5.729 Å, b = 7.917 Å and c = 5.465 Å (Liferovich and Mitchell, Journal of Solid State Chemistry 177, 2188, 2004; COD 1534045). The relaxed volume is 4.3% larger. In the measured cell, the relaxed fractional coordinates put every atom within 0.10 Å of its measured place."], "notes_on_the_results": {"notes": ["Relaxed TbScO₃: space group Pnma, 20 atoms in the primitive cell, 12.92 Å³ per atom, 6.47 g/cm³", "Neighbours: Tb has 8 O (6 at 2.26 to 2.58 and 2 at 2.94 Å) [1 more O at 3.42 Å]. Sc has 6 O (2 at 2.11, 2 at 2.13 and 2 at 2.17 Å) [ScO₆ octahedron, angles 86 to 94°]. O1 has 2 Sc at 2.17 Å and 2 Tb at 2.26 and 2.37 Å. O2 has 2 Sc at 2.11 and 2.13 Å and 3 Tb (1 at 2.30, 1 at 2.58 and 1 at 2.94 Å). The shortest Tb–Sc distance is 3.26 Å, Tb–Tb 3.85 Å and Sc–Sc 4.00 Å.", "Formation energy: −3.335 eV per atom, from hcp Tb (space group P6_3/mmc), hcp Sc (space group P6_3/mmc, ferromagnetic in RPBE, unlike the real metal) and O₂ molecules.", "Magnetism: no moments survive from a start with parallel spins. Tb's 4f moment is left out, since its 4f electrons are held in the core.", "Band gap (RPBE): 4.49 eV, direct, at Γ."]}, "run_times": {"this_calculation": ["Our DFT code, RPBE single point, 2 runs (20 atoms): 10 s (36 k-points, spin-polarised) and 11 s (150 k-points) on 4 vCPUs (AMD EPYC).", "Our DFT code, RPBE relaxation (20 atoms, 36 k-points, 8 steps): 32 s on 4 vCPUs (AMD EPYC).", "Our DFT code, RPBE single point with band energies, 2 runs (20 atoms, 36 k-points): 5 s (bands at 4 k-points) and 16 s (bands at 70 k-points) on 4 vCPUs (AMD EPYC).", "Together these used 4.9 vCPU-minutes."]}}